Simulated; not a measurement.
{"material": "amorphous SiO₂/largely crystalline HfO₂ with an oxide layer of 50% Sn and 50% Te", "family": "dipole layers between amorphous silica and largely crystalline hafnia", "design": {"dopant": "Sn", "codopant": "Te", "share": 50}, "added_cations_1e14_per_cm2": {"Sn": 3.63, "Te": 3.63}, "method": "Learned potentials made this structure. NEP89 quenched the two films, and PET-MAD relaxed them, and then, with every mass set to 25 u, melted the middle of the stack at 5000 K, held it at 3200 K for 4.5 ps, cooled it to 1400 K in 9 ps and then to 100 K, and relaxed it. r²SCAN at 500 eV (PAW, Γ point, dipole correction) then relaxed it for up to 12 steps, towards 0.12 eV/Å. Atoms tagged 0 stayed where the potentials put them, and those tagged 2 moved as one body. The undoped stacks' and crystalline oxides' values were calculated beforehand in the DFT code, with the same PAW files. A threshold shift is the vacuum step of a blank, which is the same stack with a layer of HfO₂, less this stack's.", "check_against_measurements": "This method missed its check: for six elements, differences between mean shifts were 0.32 V off, where 0.25 was allowed and predicting no change gives 0.44. That supports a large change's direction, and not its size. The other quantities are unchecked. No measured shift was compared for Sn. No measured shift was compared for Te.", "limits": "There is no silicon channel, gate metal or fixed charge, and the layer was put at the interface by hand. The potentials have no explicit long-range electrostatics. PET-MAD's energies favour large dipoles more than r²SCAN's do, so it probably exaggerates differences between layers. The slab's free faces can set its gap. The melt's height is fixed by an assumed volume for each oxide, which the added thickness mostly repeats.", "note": "This is one small glass. Its step scatters from glass to glass by 0.6 to 1.2 V, depending on the layer, so only the mean of many is a prediction. A state's shares are as the DFT code divides it among the atoms, and another division would give other shares.", "zero_of_the_shifts": "The blank only adds HfO₂ to HfO₂, which should shift nothing, yet its vacuum step lies 0.26 ± 0.05 V from that of the stack with no layer, for an unknown cause. So the zero of these shifts is unsure by about that much, and those from the blank were mostly more negative than the measured ones.", "threshold_shift_of_all_cells_V": {"mean": -0.39, "standard_error": 0.078, "cells": 126, "mean_from_the_stack_with_no_layer": -0.134}, "r2SCAN": {"vacuum_step_hafnia_less_silica_eV": -1.545, "slab_gap_eV": 3.362, "highest_filled_state_shares": {"O": 0.78, "Si": 0.0, "Hf": 0.03, "Te": 0.18, "Sn": 0.01}, "lowest_empty_state_shares": {"O": 0.52, "Si": 0.0, "Hf": 0.06, "Te": 0.16, "Sn": 0.26}, "threshold_shift_V": 0.02, "largest_force_left_eV_per_angstrom": 0.207, "dopants": {"Sn": {"effective_coordination_number": 5.16, "oxygen_bond_angstrom": 2.042, "share_of_its_oxygens_on_Si": 0.06, "share_of_its_oxygens_on_Hf": 0.61}, "Te": {"effective_coordination_number": 3.6, "oxygen_bond_angstrom": 1.948, "share_of_its_oxygens_on_Si": 0.07, "share_of_its_oxygens_on_Hf": 0.67}}, "Si_O_Si_bridges": 47, "oxygens_on_one_Si": 2, "O_O_bonds": 0}, "structure_from_the_learned_potentials": {"cell_angstrom": [10.5, 10.5, 30.0], "elements": "O Si Si O O O Si O O O O Si O Si Si O Si Si O O O Si Si O O O O O O O O O Si O O O Si Si O O O Si O O O O Si O Si O Si O O O O Si O O Si Si O O Si Si O O Si O Si O O O Hf O O Hf O O Hf O O O Hf Hf Hf O O Hf O O Hf O O Hf O O O Hf O O O O O O Hf Hf O O O O O O O O O O O Hf Hf O O O O O O Hf Hf O O Hf O O Hf Hf Hf O O O O Hf O Hf Hf Hf O O O O O O O O Te Sn O Sn O Sn O Sn O O Te O Te O O Te", "tags": "110111100111101011111011101101111001010000000011000001100111110010010000122122112221122122111222111111122111211212221221112122122211222221111221111111111111111111111111", "positions_angstrom": [[1.485, 2.559, 9.777], [1.677, 8.148, 9.524], [0.545, 3.571, 8.957], [0.208, 2.14, 12.918], [10.442, 4.524, 10.125], [8.534, 2.513, 11.426], [5.246, 2.371, 11.647], [4.433, 6.752, 5.37], [5.133, 9.379, 5.866], [8.296, 9.439, 10.61], [4.849, 5.49, 9.611], [9.673, 5.695, 10.928], [8.713, 0.356, 12.82], [8.955, 9.348, 7.007], [5.288, 9.986, 12.182], [5.259, 4.156, 5.426], [0.15, 7.759, 12.953], [8.173, 9.423, 12.245], [0.18, 8.604, 10.075], [3.482, 1.029, 9.428], [1.686, 3.294, 15.317], [8.358, 6.497, 8.26], [2.48, 9.632, 11.928], [6.661, 5.048, 16.633], [3.703, 2.83, 11.371], [4.256, 7.725, 7.808], [8.913, 6.569, 9.78], [1.218, 8.952, 12.645], [6.817, 6.023, 8.184], [5.319, 1.063, 12.604], [9.108, 8.294, 12.912], [6.624, 9.223, 12.704], [5.037, 0.598, 9.507], [9.848, 2.943, 7.983], [9.446, 10.3, 8.221], [3.888, 9.365, 12.729], [4.066, 5.213, 5.804], [2.663, 1.822, 10.583], [5.896, 3.523, 7.836], [5.955, 1.586, 5.911], [10.474, 4.151, 5.694], [6.244, 3.152, 6.291], [1.408, 8.662, 8.044], [2.59, 8.597, 5.803], [10.284, 9.016, 6.081], [8.441, 7.936, 7.581], [7.632, 3.828, 11.441], [10.184, 0.668, 10.647], [6.064, 0.06, 6.525], [7.864, 3.404, 6.104], [1.165, 8.214, 6.511], [2.559, 4.74, 5.357], [1.379, 4.453, 7.86], [5.814, 1.867, 10.187], [2.249, 0.714, 11.693], [1.242, 4.994, 6.308], [0.971, 6.608, 6.34], [2.439, 6.685, 9.356], [9.612, 1.447, 11.974], [9.667, 9.872, 9.811], [5.285, 9.88, 10.553], [7.213, 4.191, 9.934], [9.262, 3.897, 6.768], [3.867, 6.323, 8.597], [2.685, 8.942, 10.475], [5.434, 0.229, 8.024], [4.122, 8.143, 6.209], [0.206, 6.552, 11.84], [6.134, 4.733, 8.898], [9.126, 5.378, 7.41], [7.634, 10.082, 6.368], [3.843, 5.244, 7.403], [3.914, 2.309, 18.855], [5.564, 7.65, 22.827], [5.563, 10.373, 22.633], [0.23, 1.998, 19.243], [9.063, 7.649, 22.825], [7.315, 5.163, 24.588], [0.544, 7.427, 19.039], [7.517, 2.19, 17.09], [9.066, 10.372, 22.634], [0.313, 2.722, 24.638], [9.063, 3.87, 24.215], [9.072, 4.752, 20.537], [7.293, 2.059, 19.368], [3.812, 5.164, 24.588], [9.062, 2.399, 22.825], [3.89, 7.265, 19.324], [3.813, 7.972, 24.64], [7.313, 2.722, 24.643], [9.137, 9.895, 20.573], [0.299, 0.925, 21.007], [3.606, 1.057, 17.2], [9.065, 9.119, 24.217], [0.314, 7.971, 24.64], [0.314, 10.414, 24.59], [7.191, 8.94, 20.51], [2.01, 4.711, 20.51], [7.097, 9.751, 17.183], [5.647, 6.132, 19.436], [7.679, 6.387, 20.921], [5.024, 8.924, 18.716], [0.408, 8.903, 20.717], [0.312, 5.164, 24.588], [2.064, 3.869, 24.215], [1.548, 4.556, 16.946], [3.723, 6.096, 21.042], [9.175, 8.276, 19.168], [7.313, 10.412, 24.59], [3.809, 0.958, 20.797], [5.594, 0.882, 18.858], [9.065, 5.123, 22.631], [7.334, 3.668, 20.815], [2.064, 10.372, 22.633], [5.564, 5.124, 22.632], [5.564, 2.398, 22.828], [7.191, 0.93, 21.017], [5.564, 3.87, 24.215], [7.313, 6.534, 23.114], [2.283, 5.907, 18.932], [0.273, 3.588, 20.697], [0.288, 6.169, 20.736], [2.064, 2.398, 22.825], [8.997, 0.751, 19.134], [3.814, 2.722, 24.641], [3.813, 1.283, 23.116], [5.471, 4.605, 20.61], [7.314, 7.971, 24.642], [2.063, 5.123, 22.632], [2.064, 9.119, 24.216], [8.689, 5.743, 18.715], [3.893, 8.808, 20.91], [0.313, 6.534, 23.114], [5.564, 9.12, 24.217], [0.312, 1.283, 23.115], [2.063, 7.65, 22.824], [3.813, 10.413, 24.591], [2.246, 8.47, 19.045], [1.841, 0.642, 18.981], [2.149, 9.935, 20.576], [1.341, 0.566, 14.948], [7.313, 1.284, 23.116], [3.813, 6.534, 23.114], [5.435, 10.086, 20.492], [10.055, 4.152, 16.39], [6.223, 3.535, 12.226], [5.759, 0.537, 15.439], [0.611, 8.996, 17.068], [4.504, 6.847, 17.284], [0.576, 6.415, 17.248], [8.984, 3.288, 18.92], [0.331, 1.596, 17.142], [4.679, 5.338, 16.205], [8.34, 4.3, 17.231], [8.542, 5.071, 11.943], [1.646, 7.65, 15.972], [0.526, 7.25, 14.415], [4.927, 9.997, 17.036], [3.752, 4.016, 17.266], [1.762, 0.144, 16.909], [2.627, 5.882, 15.761], [3.699, 3.578, 20.533], [7.429, 7.368, 19.204], [5.673, 3.319, 18.986], [0.248, 2.12, 14.992], [3.157, 9.144, 16.239], [1.82, 3.33, 18.698], [7.572, 0.611, 15.976]]}, "structure_after_r2SCAN": {"cell_angstrom": [10.5, 10.5, 30.0], "elements": "O Si Si O O O Si O O O O Si O Si Si O Si Si O O O Si Si O O O O O O O O O Si O O O Si Si O O O Si O O O O Si O Si O Si O O O O Si O O Si Si O O Si Si O O Si O Si O O O Hf O O Hf O O Hf O O O Hf Hf Hf O O Hf O O Hf O O Hf O O O Hf O O O O O O Hf Hf O O O O O O O O O O O Hf Hf O O O O O O Hf Hf O O Hf O O Hf Hf Hf O O O O Hf O Hf Hf Hf O O O O O O O O Te Sn O Sn O Sn O Sn O O Te O Te O O Te", "tags": "110111100111101011111011101101111001010000000011000001100111110010010000122122112221122122111222111111122111211212221221112122122211222221111221111111111111111111111111", "positions_angstrom": [[1.465, 2.549, 9.802], [1.648, 8.118, 9.518], [0.545, 3.571, 8.957], [-0.015, 1.928, 13.067], [10.415, 4.496, 10.119], [8.502, 2.478, 11.395], [5.232, 2.3, 11.674], [4.433, 6.752, 5.37], [5.133, 9.379, 5.866], [8.23, 9.356, 10.543], [4.847, 5.488, 9.61], [9.641, 5.658, 10.914], [8.516, 0.256, 12.747], [8.955, 9.348, 7.007], [5.22, 9.914, 12.175], [5.259, 4.156, 5.426], [0.08, 7.664, 12.937], [8.07, 9.299, 12.173], [0.14, 8.558, 10.046], [3.444, 0.999, 9.437], [0.953, 2.763, 15.566], [8.358, 6.497, 8.26], [2.396, 9.576, 11.96], [5.837, 4.316, 16.788], [3.678, 2.741, 11.425], [4.256, 7.725, 7.808], [8.88, 6.546, 9.786], [1.159, 8.858, 12.689], [6.817, 6.023, 8.184], [5.338, 0.985, 12.632], [9.04, 8.206, 12.841], [6.529, 9.074, 12.654], [5.001, 0.571, 9.504], [9.848, 2.943, 7.983], [9.446, 10.3, 8.221], [3.815, 9.337, 12.741], [4.066, 5.213, 5.804], [2.623, 1.771, 10.605], [5.896, 3.523, 7.836], [5.955, 1.586, 5.911], [10.474, 4.151, 5.694], [6.244, 3.152, 6.291], [1.408, 8.662, 8.044], [2.59, 8.597, 5.803], [10.284, 9.016, 6.081], [8.441, 7.936, 7.581], [7.602, 3.794, 11.44], [10.119, 0.597, 10.671], [6.064, 0.06, 6.525], [7.864, 3.404, 6.104], [1.165, 8.214, 6.511], [2.559, 4.74, 5.357], [1.379, 4.453, 7.86], [5.784, 1.823, 10.206], [2.16, 0.661, 11.7], [1.242, 4.994, 6.308], [0.971, 6.608, 6.34], [2.427, 6.666, 9.339], [9.467, 1.337, 11.967], [9.624, 9.817, 9.796], [5.22, 9.846, 10.547], [7.187, 4.17, 9.942], [9.262, 3.897, 6.768], [3.867, 6.323, 8.597], [2.626, 8.899, 10.506], [5.434, 0.229, 8.024], [4.122, 8.143, 6.209], [0.199, 6.514, 11.778], [6.134, 4.733, 8.898], [9.126, 5.378, 7.41], [7.634, 10.082, 6.368], [3.843, 5.244, 7.403], [3.049, 1.744, 18.787], [4.648, 6.676, 23.019], [4.647, 9.4, 22.826], [-0.638, 1.151, 19.366], [8.148, 6.676, 23.018], [6.4, 4.19, 24.78], [-0.432, 6.548, 19.346], [6.653, 1.403, 17.249], [8.15, 9.399, 22.826], [-0.603, 1.749, 24.83], [8.148, 2.897, 24.407], [8.179, 3.852, 20.727], [6.393, 1.221, 19.537], [2.897, 4.19, 24.781], [8.146, 1.425, 23.018], [2.941, 6.481, 19.517], [2.897, 6.998, 24.832], [6.398, 1.748, 24.836], [8.208, 9.053, 20.735], [-0.586, 0.015, 21.154], [2.767, 0.424, 17.267], [8.149, 8.146, 24.409], [-0.601, 6.998, 24.832], [-0.601, 9.441, 24.783], [6.245, 8.034, 20.685], [1.127, 3.819, 20.701], [6.228, 9.037, 17.429], [4.725, 5.405, 19.747], [6.8, 5.486, 21.091], [4.06, 8.189, 18.917], [-0.518, 8.017, 20.92], [-0.603, 4.191, 24.781], [1.149, 2.896, 24.407], [0.654, 3.958, 17.203], [2.768, 5.19, 21.212], [8.248, 7.478, 19.334], [6.398, 9.439, 24.783], [2.876, -0.007, 21.142], [4.63, 0.143, 19.052], [8.15, 4.15, 22.823], [6.43, 2.771, 21.005], [1.149, 9.399, 22.826], [4.649, 4.15, 22.824], [4.649, 1.425, 23.02], [6.288, 0.024, 21.171], [4.649, 2.897, 24.407], [6.398, 5.561, 23.307], [1.311, 5.073, 19.116], [-0.611, 2.691, 20.852], [-0.606, 5.261, 20.993], [1.149, 1.425, 23.018], [8.108, -0.061, 19.309], [2.898, 1.749, 24.833], [2.898, 0.31, 23.309], [4.582, 3.764, 20.782], [6.399, 6.998, 24.834], [1.147, 4.15, 22.824], [1.148, 8.146, 24.408], [7.915, 4.93, 18.928], [2.95, 7.9, 21.072], [-0.603, 5.56, 23.306], [4.649, 8.147, 24.409], [-0.603, 0.31, 23.308], [1.148, 6.677, 23.016], [2.898, 9.44, 24.784], [1.254, 7.631, 19.184], [1.013, -0.143, 19.121], [1.219, 9.108, 20.727], [0.69, 0.07, 15.024], [6.397, 0.311, 23.309], [2.898, 5.561, 23.306], [4.478, 9.268, 20.686], [9.211, 3.506, 16.621], [6.208, 3.475, 12.24], [4.967, -0.241, 15.622], [-0.292, 8.473, 16.981], [3.762, 6.112, 17.526], [-0.321, 5.841, 17.394], [8.082, 2.458, 19.089], [-0.534, 0.909, 17.285], [3.844, 4.68, 16.374], [7.475, 3.513, 17.43], [8.524, 5.027, 11.944], [0.85, 7.053, 16.211], [0.352, 6.986, 14.345], [4.081, 9.334, 17.274], [2.924, 3.363, 17.45], [0.924, -0.473, 16.978], [1.821, 5.271, 16.09], [2.845, 2.689, 20.657], [6.506, 6.517, 19.399], [4.862, 2.613, 19.082], [-0.39, 1.602, 15.011], [2.374, 8.478, 16.486], [0.959, 2.563, 18.846], [6.764, -0.186, 16.174]]}, "run_times": ["melt and quench of 2 cells with the learned potential PET-MAD, 64 runs (168 atoms): 2,907 to 5,144 s each on 4 vCPUs (AMD EPYC).", "r²SCAN relaxation, 128 runs (168 atoms): 144 to 926 s each on 16 vCPUs (AMD EPYC, Intel Xeon).", "HSE06 single point, 4 runs (168 atoms): 432 to 620 s each on 16 vCPUs (AMD EPYC)."]}